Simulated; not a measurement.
{"formula": "Y2Fe17", "space_group": "P6_3/mmc", "property": "Bader charges", "method": {"name": "r²SCAN, with Bader's analysis of the density", "program": "our DFT code", "known_error": "In our tests on over 100 crystals, our DFT code's and VASP's mean charges of an element differed by 0.01 e in the median, and by about 0.3 e at most, in perchlorates, where our DFT code's match a calculation with all the electrons."}, "notes": ["Sites are numbered by element in the order of the structure's list, and are given only where an element's atoms differ by 0.05 e or more.", "A Bader charge is not an oxidation state: in a salt it's usually smaller, and in an alloy it also counts how the atoms share the space.", "Our own script averages the atoms' charges, and gives any maximum of the density on a bond between two like atoms of a non-metal or metalloid to those atoms.", "Electrons between the atoms, as in an electride, count as an atom's unless the density has a maximum there.", "The remaining notes are on the crystal's structure and ground state.", "r²SCAN puts the magnetic metals Cr, Fe and Co too low in energy beside many of their compounds, so one that has been made can seem unstable, most of all where that element is among its competing phases.", "r²SCAN can give a metal moments that are too large, or that the real one lacks, and can choose the wrong order."], "structure": {"cell": {"a": 8.553, "c": 8.255}, "sites": [["Y", "2b", 0, 0, 0.25], ["Y", "2c", "1/3", "2/3", 0.25], ["Fe", "4f", "1/3", "2/3", 0.6063], ["Fe", "6g", 0.5, 0, 0], ["Fe", "12j", 0.3736, 0.0445, 0.25], ["Fe", "12k", 0.1662, 0.3324, 0.0189]], "relaxed_in": "r²SCAN", "starting_structure": "a calculated one from the Materials Project"}, "values": {"mean_charges_e": {"Y": 1.66, "Fe": -0.2}, "charges_of_unlike_sites_e": {"Fe1": 0.07, "Fe2": -0.27, "Fe3": -0.18, "Fe4": -0.26}, "mean_basin_volumes_Å3": {"Y": 14.7, "Fe": 13.7}}, "ground_state": {"method": "r²SCAN", "program": "our DFT code", "energy_above_hull_meV_per_atom": 12, "magnetic_order": "ferromagnetic"}, "run_times": {"this_property": ["Our DFT code, r²SCAN single point with Bader charges (38 atoms, 6×6×6 k-mesh, spin-polarised): 3.8 min on 16 vCPUs (Intel Xeon)."]}}